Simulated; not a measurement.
{"formula": "LaNi2Si", "space_group": "R-3m", "property": "phonon spectrum", "method": {"name": "harmonic phonons by finite displacements in r²SCAN", "program": "The DFT code for the forces and phonopy 4.13 for the interpolation, with our own scripts for the force constants and sums", "known_error": "In our tests on crystals that r²SCAN makes metals without moments, the entropy at 298 K was typically 2% from the measured one and at worst 13% too low (13 crystals), the highest optical frequency at Γ, without any longitudinal shift, typically 4% and at worst 14% (14), and the zone's boundary wasn't tested."}, "notes": ["The force constants are from frozen waves at 8 distinct wavevectors, on a superlattice that is at least 13 Å across.", "The electrons are smeared by 0.15 eV, which weakens any anomaly that comes from the Fermi surface.", "The sums over the modes are given whether or not the crystal survives to each temperature, and leave out anharmonicity, thermal expansion and the electrons' part.", "The k-points can move a metal's low modes far: in our tests a denser mesh raised one by half in one metal, and made a large imaginary one real in another.", "An instability that the Fermi surface causes between the calculated wavevectors could be missed, as could a weak one to a uniform strain.", "The Debye temperature is that of a Debye spectrum with the same mean frequency, and can lie far from the usual one, which rests on the sound waves.", "The dispersion's lines are in the reciprocal axes of the conventional cell, and run from Γ up to the wave that doubles the primitive cell. A point with * is interpolated, which is least sure for the lowest branches, and can make a real mode imaginary.", "Wavevectors q are in the reciprocal axes of the conventional cell."], "values": {"has_imaginary_modes": false, "highest_frequency_cm-1": 382, "optical_frequencies_at_gamma_cm-1": [86, 86, 140, 175, 218, 235, 235, 372, 372], "frequencies_at_zone_boundary_cm-1": {"q = (0, 0, 3/2)": [41, 41, 55, 55, 108, 139, 172, 212, 234, 234, 373, 373], "q = (0, 1/2, 1)": [67, 88, 112, 126, 136, 152, 183, 187, 205, 237, 354, 380], "q = (1/2, 0, 1/2)": [77, 83, 116, 126, 143, 154, 182, 188, 201, 239, 354, 382]}, "dispersion_cm-1": {"(ζ, 0, 0)": {"ζ = 0": [0, 0, 0, 86, 86, 140, 175, 218, 235, 235, 372, 372], "ζ = 3/8*": [62, 71, 109, 134, 137, 139, 188, 197, 202, 225, 358, 380], "ζ = 3/4": [63, 81, 91, 106, 124, 145, 181, 197, 217, 226, 367, 376], "ζ = 9/8*": [36, 57, 77, 86, 102, 130, 176, 208, 229, 233, 372, 374], "ζ = 3/2": [67, 88, 112, 126, 136, 152, 183, 187, 205, 237, 354, 380]}, "(ζ, ζ, 0)": {"ζ = 0": [0, 0, 0, 86, 86, 140, 175, 218, 235, 235, 372, 372], "ζ = 1/6*": [44, 69, 94, 118, 137, 140, 187, 192, 214, 218, 365, 376], "ζ = 1/4": [68, 87, 104, 130, 138, 154, 182, 184, 201, 236, 361, 375], "ζ = 1/3*": [83, 97, 99, 120, 137, 173, 177, 179, 189, 249, 367, 367], "ζ = 1/2": [67, 88, 112, 126, 136, 152, 183, 187, 205, 237, 354, 380]}, "(0, 0, ζ)": {"ζ = 0": [0, 0, 0, 86, 86, 140, 175, 218, 235, 235, 372, 372], "ζ = 3/8*": [3, 3, 39, 84, 84, 135, 178, 218, 235, 235, 372, 372], "ζ = 3/4*": [14, 14, 74, 76, 76, 129, 180, 217, 235, 235, 373, 373], "ζ = 9/8*": [29, 29, 65, 65, 100, 132, 176, 214, 234, 234, 373, 373], "ζ = 3/2": [41, 41, 55, 55, 108, 139, 172, 212, 234, 234, 373, 373]}}, "density_of_states": {"bin_width_cm-1": 20, "percent_of_modes": [0, 1, 3, 8, 10, 7, 13, 7, 3, 14, 7, 8, 1, 0, 0, 0, 0, 3, 13, 1]}, "mean_frequency_cm-1": 182, "mean_frequency_by_element_cm-1": {"La": 89, "Ni": 178, "Si": 284}, "debye_temperature_of_the_mean_frequency_K": 350, "widest_gap_cm-1": 105, "branch_groups": [{"branches": 10, "range_cm-1": [0, 249], "kinetic_energy_percent": {"Ni": 56, "La": 30, "Si": 14}}, {"branches": 2, "range_cm-1": [354, 382], "kinetic_energy_percent": {"Si": 82, "Ni": 18}}], "zero_point_energy_meV_per_atom": 33.9, "vibrational_free_energy_meV_per_atom": {"50 K": 33, "100 K": 30, "200 K": 11, "298 K": -18, "600 K": -150, "1000 K": -383}, "vibrational_entropy_J_per_K_mol_atoms": {"50 K": 3.5, "100 K": 11.2, "200 K": 23.9, "298 K": 32.8, "600 K": 49.5, "1000 K": 62.1}, "isochoric_heat_capacity_J_per_K_mol_atoms": {"50 K": 7.1, "100 K": 15.1, "200 K": 21.2, "298 K": 23.1, "600 K": 24.4, "1000 K": 24.8}, "isochoric_specific_heat_at_298_K_J_per_g_K": 0.324, "mean_on_site_force_constant_N_per_m": {"La": 72, "Ni": 126, "Si": 149}, "rms_displacement_along_one_axis_at_298_K_Å": {"La": 0.101, "Ni": 0.089, "Si": 0.089}, "rms_displacement_along_one_axis_at_0_K_Å": {"La": 0.039, "Ni": 0.044, "Si": 0.051}, "rms_displacement_by_axis_at_298_K_Å": {"La": {"c": 0.098, "perpendicular to c": 0.103}, "Ni": {"c": 0.104, "perpendicular to c": 0.081}, "Si": {"c": 0.107, "perpendicular to c": 0.078}}}, "structure": {"cell": {"a": 3.985, "c": 15.147}, "sites": [["La", "3a", 0, 0, 0], ["Ni", "6c", 0, 0, 0.1977], ["Si", "3b", 0, 0, 0.5]], "relaxed_in": "r²SCAN", "starting_structure": "a measured one from the Crystallography Open Database"}, "ground_state": {"method": "r²SCAN", "program": "dft", "energy_above_hull_meV_per_atom": 0, "magnetic_order": "none"}, "notes_on_the_results": {"notes": ["The zone's boundary is listed only where a wave doubles the cell. The softest mode there has 100% of its kinetic energy on La, and moves the atoms mostly perpendicular to c. La moves furthest."]}, "run_times": {"this_property": ["r²SCAN single point (4 atoms, 2,560 k-points): 27 s on 4 vCPUs (AMD EPYC).", "r²SCAN single point, 33 runs: from 19 s (4 atoms, 2,560 k-points) to 2.9 min (16 atoms, 640 k-points) on 16 vCPUs, summing to 41 min.", "phonopy, phonon spectrum and thermal properties from given force constants (4 atoms): 2 s on 4 vCPUs (AMD EPYC).", "phonopy, phonon density of states from given force constants (4 atoms): 2 s on 4 vCPUs (AMD EPYC).", "phonopy, phonon dispersion from given force constants (4 atoms): 2 s on 4 vCPUs (AMD EPYC).", "Together these used 11 vCPU-hours."]}}